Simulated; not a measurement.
{"material": "amorphous SiO₂/largely crystalline HfO₂ with an oxide layer of 75% Po and 25% In", "family": "dipole layers between amorphous silica and largely crystalline hafnia", "design": {"dopant": "Po", "codopant": "In", "share": 25}, "added_cations_1e14_per_cm2": {"In": 1.81, "Po": 5.44}, "method": "Learned potentials made this structure. NEP89 quenched the two films, and PET-MAD relaxed them, and then, with every mass set to 25 u, melted the middle of the stack at 5000 K, held it at 3200 K for 4.5 ps, cooled it to 1400 K in 9 ps and then to 100 K, and relaxed it. r²SCAN at 500 eV (PAW, Γ point, dipole correction) then relaxed it for up to 12 steps, towards 0.12 eV/Å. Atoms tagged 0 stayed where the potentials put them, and those tagged 2 moved as one body. The undoped stacks' and crystalline oxides' values were calculated beforehand in the DFT code, with the same PAW files. A threshold shift is the vacuum step of a blank, which is the same stack with a layer of HfO₂, less this stack's.", "check_against_measurements": "This method missed its check: for six elements, differences between mean shifts were 0.32 V off, where 0.25 was allowed and predicting no change gives 0.44. That supports a large change's direction, and not its size. The other quantities are unchecked. No measured shift was compared for In. No measured shift was compared for Po.", "limits": "There is no silicon channel, gate metal or fixed charge, and the layer was put at the interface by hand. The potentials have no explicit long-range electrostatics. PET-MAD's energies favour large dipoles more than r²SCAN's do, so it probably exaggerates differences between layers. The slab's free faces can set its gap. The melt's height is fixed by an assumed volume for each oxide, which the added thickness mostly repeats.", "note": "This is one small glass. Its step scatters from glass to glass by 0.6 to 1.2 V, depending on the layer, so only the mean of many is a prediction. A state's shares are as the DFT code divides it among the atoms, and another division would give other shares.", "zero_of_the_shifts": "The blank only adds HfO₂ to HfO₂, which should shift nothing, yet its vacuum step lies 0.26 ± 0.05 V from that of the stack with no layer, for an unknown cause. So the zero of these shifts is unsure by about that much, and those from the blank were mostly more negative than the measured ones.", "threshold_shift_of_all_cells_V": {"mean": -0.716, "standard_error": 0.068, "cells": 125, "mean_from_the_stack_with_no_layer": -0.455}, "r2SCAN": {"vacuum_step_hafnia_less_silica_eV": 0.12, "slab_gap_eV": 2.814, "highest_filled_state_shares": {"Si": 0.0, "O": 0.94, "Hf": 0.06, "In": 0.0, "Po": 0.0}, "lowest_empty_state_shares": {"Si": 0.03, "O": 0.49, "Hf": 0.02, "In": 0.0, "Po": 0.46}, "threshold_shift_V": -1.646, "largest_force_left_eV_per_angstrom": 0.076, "dopants": {"In": {"effective_coordination_number": 5.46, "oxygen_bond_angstrom": 2.16, "share_of_its_oxygens_on_Si": 0.5, "share_of_its_oxygens_on_Hf": 0.6}, "Po": {"effective_coordination_number": 3.37, "oxygen_bond_angstrom": 2.049, "share_of_its_oxygens_on_Si": 0.35, "share_of_its_oxygens_on_Hf": 0.55}}, "Si_O_Si_bridges": 42, "oxygens_on_one_Si": 12, "O_O_bonds": 0}, "structure_from_the_learned_potentials": {"cell_angstrom": [10.5, 10.5, 30.0], "elements": "Si Si O O Si O Si O Si Si O O O O O O Si O O Si O O Si O O O O O Si O O O O Si O O Si Si O O Si O Si Si O O Si Si O O O O O O Si O O O O O O O Si O O Si O Si Si O O Si O O O Hf Hf O Hf Hf O Hf Hf O O O O O O Hf O O O O O O O O O Hf Hf O O O Hf Hf O O O Hf O O O O Hf O Hf O O Hf Hf O Hf Hf Hf Hf O O O O O Hf O Hf O O O O O Hf O O O Hf O In O O Po O O O Po O In Po O O Po Po O O O O Po O O", "tags": "10101111000111100010000110110000000110011110001110101001110001100001000111221222111212212211122122212112111212222121112212112121112222112121112211111111111111111111111", "positions_angstrom": [[1.44, 1.622, 12.456], [3.743, 7.962, 6.428], [9.384, 8.325, 13.708], [6.683, 7.696, 8.324], [9.661, 7.606, 12.293], [1.265, 7.765, 9.789], [6.08, 9.887, 12.332], [2.706, 5.621, 9.497], [7.82, 4.75, 7.482], [2.595, 2.684, 7.758], [5.491, 1.182, 6.595], [5.839, 0.602, 18.757], [6.446, 6.145, 13.604], [4.566, 9.865, 12.834], [6.066, 10.016, 10.712], [7.615, 5.301, 9.0], [2.109, 6.927, 8.738], [10.08, 1.79, 8.594], [6.151, 6.642, 10.793], [6.416, 6.373, 9.208], [4.412, 10.348, 8.557], [3.906, 3.559, 8.077], [4.159, 0.345, 7.02], [6.957, 0.494, 13.124], [6.744, 8.459, 12.689], [9.396, 4.462, 7.318], [5.312, 2.776, 12.784], [4.275, 1.4, 10.732], [6.806, 7.455, 6.712], [1.114, 6.364, 7.606], [6.284, 1.548, 9.091], [2.072, 2.208, 9.194], [2.573, 7.153, 5.576], [4.028, 4.717, 9.198], [5.128, 5.672, 8.545], [0.459, 1.819, 11.162], [10.491, 8.768, 9.638], [6.64, 1.864, 7.526], [7.368, 5.939, 6.456], [2.67, 2.748, 12.286], [2.995, 7.152, 13.942], [8.0, 8.407, 16.032], [9.504, 8.254, 15.34], [9.496, 8.738, 6.784], [3.752, 9.564, 6.128], [1.523, 3.654, 7.084], [3.064, 9.891, 13.39], [0.732, 1.35, 9.628], [4.313, 4.035, 10.649], [0.493, 5.216, 5.388], [0.504, 6.74, 12.378], [6.892, 3.44, 7.249], [0.501, 1.682, 13.763], [9.544, 8.254, 8.345], [1.056, 6.641, 6.014], [9.719, 8.684, 11.054], [10.398, 9.557, 15.766], [0.7, 10.23, 9.491], [3.296, 7.754, 7.993], [2.926, 1.389, 6.867], [8.011, 1.134, 7.128], [8.529, 1.424, 15.327], [4.218, 2.732, 11.639], [10.473, 7.84, 5.831], [5.292, 7.533, 6.096], [9.605, 1.288, 7.1], [10.063, 10.273, 6.718], [5.24, 0.538, 9.777], [0.107, 3.94, 6.38], [7.954, 8.522, 6.242], [10.096, 2.412, 5.992], [6.888, 6.863, 12.247], [2.794, 3.746, 19.668], [0.589, 9.399, 20.952], [1.876, 4.018, 22.794], [8.595, 0.517, 24.176], [2.046, 4.354, 15.758], [4.594, 7.522, 22.601], [3.348, 0.519, 24.186], [6.009, 2.268, 23.076], [3.4, 9.251, 20.585], [5.657, 4.426, 16.649], [4.709, 4.191, 20.438], [9.846, 4.021, 22.59], [3.064, 0.864, 19.229], [9.845, 0.52, 22.594], [4.644, 2.272, 24.552], [0.543, 0.202, 18.773], [4.594, 0.523, 22.598], [0.762, 5.769, 23.076], [8.761, 7.057, 18.369], [5.993, 7.938, 18.888], [10.408, 4.603, 18.805], [9.843, 7.52, 22.591], [1.875, 7.521, 22.796], [2.366, 2.363, 16.747], [9.893, 2.272, 24.55], [7.453, 9.27, 24.6], [7.452, 5.765, 24.605], [9.759, 0.334, 20.317], [6.009, 9.269, 23.078], [8.447, 2.27, 19.907], [8.46, 0.202, 18.168], [2.202, 2.269, 24.612], [9.575, 7.266, 20.352], [4.714, 0.401, 20.499], [0.548, 5.664, 20.999], [2.203, 9.27, 24.611], [1.185, 4.347, 13.861], [3.347, 7.519, 24.188], [7.124, 0.519, 22.784], [4.594, 4.026, 22.6], [1.874, 0.519, 22.798], [8.597, 9.064, 20.083], [0.762, 2.269, 23.08], [5.839, 5.79, 20.951], [1.944, 9.195, 19.248], [3.425, 5.836, 20.716], [9.894, 9.265, 24.55], [8.598, 7.515, 24.177], [9.564, 4.027, 20.535], [7.451, 2.266, 24.599], [7.617, 8.678, 18.213], [4.741, 7.54, 20.408], [0.761, 9.268, 23.079], [1.918, 5.78, 19.416], [7.125, 4.019, 22.786], [3.051, 0.191, 14.799], [2.2, 5.428, 17.454], [5.456, 3.863, 18.534], [7.121, 7.517, 22.792], [3.347, 4.019, 24.187], [9.893, 5.766, 24.547], [8.597, 4.016, 24.175], [0.046, 3.802, 16.238], [0.758, 7.513, 19.178], [4.644, 5.77, 24.562], [5.84, 9.326, 21.034], [2.201, 5.77, 24.607], [9.483, 5.319, 17.063], [2.275, 8.486, 13.362], [8.487, 5.626, 20.638], [4.646, 9.272, 24.557], [6.007, 5.767, 23.084], [2.231, 6.447, 15.172], [3.484, 7.212, 16.794], [2.858, 9.307, 17.266], [0.326, 2.193, 20.898], [4.152, 0.253, 16.58], [5.439, 2.294, 20.955], [5.434, 6.392, 16.646], [3.25, 7.4, 18.872], [10.46, 1.164, 15.695], [6.02, 2.388, 15.666], [6.256, 7.639, 15.119], [1.592, 5.06, 12.092], [5.644, 9.448, 16.3], [4.001, 4.224, 15.587], [1.676, 2.288, 18.708], [7.32, 1.869, 18.187], [10.016, 6.807, 15.833], [4.257, 7.805, 14.689], [3.238, 6.1, 12.699], [2.177, 0.22, 12.317], [7.068, 2.367, 13.959], [7.715, 4.598, 16.65], [8.456, 6.591, 11.927]]}, "structure_after_r2SCAN": {"cell_angstrom": [10.5, 10.5, 30.0], "elements": "Si Si O O Si O Si O Si Si O O O O O O Si O O Si O O Si O O O O O Si O O O O Si O O Si Si O O Si O Si Si O O Si Si O O O O O O Si O O O O O O O Si O O Si O Si Si O O Si O O O Hf Hf O Hf Hf O Hf Hf O O O O O O Hf O O O O O O O O O Hf Hf O O O Hf Hf O O O Hf O O O O Hf O Hf O O Hf Hf O Hf Hf Hf Hf O O O O O Hf O Hf O O O O O Hf O O O Hf O In O O Po O O O Po O In Po O O Po Po O O O O Po O O", "tags": "10101111000111100010000110110000000110011110001110101001110001100001000111221222111212212211122122212112111212222121112212112121112222112121112211111111111111111111111", "positions_angstrom": [[1.4, 1.544, 12.428], [3.743, 7.962, 6.428], [9.304, 8.173, 13.595], [6.683, 7.696, 8.324], [9.574, 7.48, 12.179], [1.277, 7.787, 9.773], [5.948, 9.75, 12.264], [2.699, 5.614, 9.475], [7.82, 4.75, 7.482], [2.595, 2.684, 7.758], [5.491, 1.182, 6.595], [5.563, 0.426, 18.468], [6.377, 5.985, 13.525], [4.378, 9.599, 12.511], [6.113, 9.968, 10.657], [7.615, 5.301, 9.0], [2.109, 6.927, 8.738], [10.08, 1.79, 8.594], [6.04, 6.61, 10.76], [6.416, 6.373, 9.208], [4.412, 10.348, 8.557], [3.906, 3.559, 8.077], [4.159, 0.345, 7.02], [6.678, 0.371, 13.163], [6.63, 8.344, 12.682], [9.396, 4.462, 7.318], [5.326, 2.815, 12.736], [4.3, 1.356, 10.744], [6.806, 7.455, 6.712], [1.114, 6.364, 7.606], [6.284, 1.548, 9.091], [2.072, 2.208, 9.194], [2.573, 7.153, 5.576], [4.028, 4.717, 9.198], [5.128, 5.672, 8.545], [0.426, 1.88, 11.14], [10.486, 8.765, 9.637], [6.64, 1.864, 7.526], [7.368, 5.939, 6.456], [2.661, 2.64, 12.28], [2.804, 6.999, 13.728], [7.858, 8.207, 15.883], [9.378, 8.062, 15.224], [9.496, 8.738, 6.784], [3.752, 9.564, 6.128], [1.523, 3.654, 7.084], [2.91, 9.718, 13.149], [0.727, 1.354, 9.634], [4.252, 3.995, 10.63], [0.493, 5.216, 5.388], [0.368, 6.542, 12.16], [6.892, 3.44, 7.249], [0.477, 1.488, 13.739], [9.544, 8.254, 8.345], [1.056, 6.641, 6.014], [9.666, 8.628, 11.011], [10.261, 9.352, 15.684], [0.672, 10.237, 9.502], [3.296, 7.754, 7.993], [2.926, 1.389, 6.867], [8.011, 1.134, 7.128], [8.402, 1.213, 15.23], [4.201, 2.699, 11.637], [10.473, 7.84, 5.831], [5.292, 7.533, 6.096], [9.605, 1.288, 7.1], [10.063, 10.273, 6.718], [5.259, 0.514, 9.775], [0.107, 3.94, 6.38], [7.954, 8.522, 6.242], [10.096, 2.412, 5.992], [6.796, 6.762, 12.204], [2.606, 3.546, 19.431], [0.432, 9.221, 20.683], [1.701, 3.795, 22.535], [8.421, 0.294, 23.917], [1.832, 4.109, 15.548], [4.419, 7.3, 22.341], [3.174, 0.296, 23.926], [5.835, 2.046, 22.816], [3.217, 9.022, 20.328], [5.427, 4.241, 16.422], [4.514, 3.976, 20.207], [9.672, 3.798, 22.33], [2.837, 0.67, 19.05], [9.67, 0.297, 22.334], [4.47, 2.05, 24.293], [0.328, 0.032, 18.499], [4.42, 0.3, 22.338], [0.588, 5.546, 22.816], [8.57, 6.787, 18.161], [5.797, 7.74, 18.6], [10.161, 4.326, 18.562], [9.669, 7.297, 22.331], [1.7, 7.298, 22.536], [2.064, 2.134, 16.513], [9.718, 2.049, 24.291], [7.278, 9.047, 24.34], [7.277, 5.542, 24.345], [9.559, 0.104, 20.07], [5.835, 9.046, 22.818], [8.212, 2.059, 19.716], [8.212, -0.001, 18.026], [2.027, 2.046, 24.352], [9.399, 7.01, 20.135], [4.514, 0.181, 20.262], [0.355, 5.433, 20.731], [2.028, 9.047, 24.351], [0.965, 4.16, 13.627], [3.172, 7.296, 23.928], [6.95, 0.296, 22.525], [4.42, 3.804, 22.341], [1.7, 0.296, 22.538], [8.438, 8.812, 19.872], [0.587, 2.046, 22.82], [5.653, 5.568, 20.671], [1.752, 8.998, 19.008], [3.238, 5.649, 20.467], [9.719, 9.042, 24.291], [8.424, 7.293, 23.917], [9.33, 3.795, 20.309], [7.276, 2.044, 24.34], [7.465, 8.447, 18.027], [4.567, 7.327, 20.147], [0.586, 9.046, 22.819], [1.736, 5.577, 19.182], [6.95, 3.796, 22.526], [2.98, 0.038, 14.539], [1.974, 5.194, 17.214], [5.256, 3.65, 18.287], [6.946, 7.294, 22.533], [3.172, 3.796, 23.927], [9.719, 5.544, 24.288], [8.423, 3.794, 23.916], [-0.185, 3.559, 15.998], [0.568, 7.306, 18.938], [4.47, 5.547, 24.302], [5.663, 9.119, 20.757], [2.027, 5.547, 24.347], [9.253, 5.088, 16.842], [2.075, 8.337, 13.148], [8.284, 5.397, 20.425], [4.472, 9.049, 24.297], [5.833, 5.544, 22.824], [2.041, 6.257, 14.936], [3.251, 7.024, 16.556], [2.7, 9.151, 17.021], [0.174, 1.97, 20.599], [3.983, 0.094, 16.348], [5.274, 2.075, 20.682], [5.191, 6.201, 16.421], [3.046, 7.202, 18.616], [10.336, 0.973, 15.635], [5.859, 2.184, 15.572], [6.061, 7.513, 14.988], [1.452, 4.889, 11.907], [5.494, 9.352, 16.028], [3.785, 3.97, 15.357], [1.46, 2.091, 18.559], [7.083, 1.661, 18.018], [9.86, 6.582, 15.655], [4.069, 7.661, 14.461], [3.065, 5.945, 12.493], [2.045, 0.119, 12.11], [6.993, 2.215, 13.949], [7.497, 4.372, 16.35], [8.341, 6.512, 11.795]]}, "run_times": ["melt and quench of 2 cells with the learned potential PET-MAD, 64 runs (167 atoms): 2,156 to 4,934 s each on 4 vCPUs (AMD EPYC, Intel Xeon).", "r²SCAN relaxation, 125 runs (167 atoms): 555 to 2,486 s each on 16 vCPUs (AMD EPYC, Intel Xeon).", "HSE06 single point, 4 runs (167 atoms): 668 to 1,699 s each on 16 vCPUs (AMD EPYC, Intel Xeon)."]}